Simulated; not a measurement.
{"formula": "Se2O5", "space_group": "P2_1/c", "property": "point defect", "of": {"defect": "Se vacancy", "site": ["Se", "4e", 0.1483, 0.2483, 0.8618]}, "method": {"name": "r²SCAN+rVV10 supercell at one k-point, searched from several starting structures in PBEsol, corrected for its size, and set against HSE06's band edges", "program": "VASP 6.6.1, with our DFT code for the band edges and the permittivity, and pydefect 0.10.1 for the correction", "known_error": "Seven anion vacancies' levels were 0.6 eV from measured ones on average; formation energies were 0.5 eV off for Schottky and Frenkel pairs, nearly all in halides, and a like calculation of neutral oxygen vacancies was 0.8 eV off."}, "notes": ["Charges from +2 to −4 were calculated, in a supercell of 112 atoms whose images lie 11.4 Å apart. There, at one mean-value k-point, away from Γ, VASP relaxed 27 defect structures with PBEsol, and then, with r²SCAN+rVV10, the best at each charge that the defect held. A relaxation stops, often at its first step in the second functional, once it is predicted to gain under 4 meV more in the first or 8 meV in the second, and that gain is counted. One that runs out of steps may have up to 50 meV left. The size correction (after Kumagai and Oba) uses a static permittivity of 3.0 to 14.2 by axis. Of two sites it is on the one that is lowest at a charge of 0, by 0.68 eV in PBEsol. Its other charges were started only there, and on another site its levels may differ.", "Each charge's spin was chosen at a k-point that splits degenerate levels, and in PBEsol unless another came close there, so a higher one may be the true one. Only the nearest neighbours are listed, so longer bonds may be left out.", "The remaining notes are on the crystal's structure and ground state.", "The gap in r²SCAN+rVV10 is typically 20 to 30% too narrow, by our tests."], "caution": "Some of these results are doubtful; see the notes after them.", "values": {"stable_charges": null, "transition_levels": null, "formation_energy_with_fermi_level_at_valence_band_top_eV": null, "formation_energy_with_fermi_level_in_mid_gap_eV": null}, "structure": {"cell": {"a": 4.494, "b": 6.956, "c": 13.59, "beta": 92.37}, "sites": [["Se", "4e", 0.0015, 0.2033, 0.1291], ["Se", "4e", 0.1483, 0.2483, 0.8618], ["O", "4e", 0.2082, 0.6098, 0.8777], ["O", "4e", 0.2073, 0.154, 0.0384], ["O", "4e", 0.2062, 0.7567, 0.6408], ["O", "4e", 0.2332, 0.5167, 0.3446], ["O", "4e", 0.2476, 0.2103, 0.2294]], "relaxed_in": "r²SCAN+rVV10", "starting_structure": "a measured one from the Crystallography Open Database"}, "ground_state": {"method": "r²SCAN+rVV10", "program": "our DFT code", "energy_above_hull_meV_per_atom": 80, "magnetic_order": "none"}, "notes_on_the_results": {"notes": ["The band edges are HSE06's, by our DFT code, 4.7 eV apart. Aligned by the mean electrostatic potential, HSE06's valence-band top lies 0.59 eV below r²SCAN+rVV10's, and its conduction-band bottom 0.46 eV above r²SCAN+rVV10's, whose gap is 3.63 eV with the supercell's settings. Unless it is said below, a deep level stays put while those edges move, so its depth changes by that edge's shift.", "The defect's levels aren't settled, since at a charge of +2 and −1 a run didn't finish or didn't settle, and at a charge of −3 and −4 the whole cell rearranged. Started from the same rearrangement, the perfect supercell gains nothing that matters in PBEsol, so the rearrangement is the defect's own, and reaches too far for this cell.", "The study goes on without counting those runs of the defect, so none of the numbers below is settled. That leaves no calculated state at a charge of −3 and −4, though one there may be stable. It may lie far lower, so any formation energy below may be far too high, and any charge beyond those that were calculated is a guess. As the Fermi level rises through the gap, the defect's charge goes from +1 to 0, then −2. (+1/0) lies 0.83 eV above the valence-band top and 3.84 eV below the conduction-band bottom. (0/−2) lies 1.59 eV above the valence-band top and 3.08 eV below the conduction-band bottom. It takes more than one electron at once (negative U), and there the charge −1 lies 0.28 eV higher.", "At a charge of 0, one O atom nearby moves 1.7 Å, into the empty site, and then has 2 O at 1.42 Å. At a charge of +1, with one unpaired electron and 90% of the atoms' spin on three O, one O atom nearby moves 1.8 Å, into the empty site, and then has 2 O at 1.35 Å. At a charge of −2, with two unpaired electrons and 98% of the atoms' spin on two O, one O atom nearby moves 2.3 Å, into the empty site, and then has 1 O at 1.22 Å.", "Formation energy, not settled: 0.58 eV with the Fermi level in mid-gap (1.24 eV at the valence-band top and −4.10 eV at the conduction-band bottom), with a chemical potential, counted from the element at 0 K, of −2.26 eV for Se, in equilibrium with solid SeO₂ from the Materials Project. By these energies the crystal can't form from O₂ at 1000 K and 1 bar (−1.10 eV for O), so, of the growths that its competing phases allow, the one that needs the least of that gas is taken, whether or not it is the best. Where the energy is below zero, the defect would form until it had moved the Fermi level. These energies put the crystal 71 meV per atom above its competing phases of other formulas, so it is taken as level with them, which narrows the chemical potentials' range or fixes them.", "At a charge of 0 the defect can capture an electron from the conduction-band bottom, which frees 2.80 eV. Its luminescence isn't settled, since with the atoms held the charge of −1 didn't stay on the defect, so these numbers are only for information. The atoms then rearrange, by 12.4 amu^½ Å in mass-weighted distance, and give 2.61 eV to phonons, so the emission peaks at 0.19 eV. Of that relaxation, 0.16 eV is the correction for the cell's size, mostly for the ions' polarisation beyond it. The motion and its forces are only those within the cell. An atom moves by 1.5 Å or more, so that distance is too long if a like site lies nearer. By the forces that set off that motion, the phonons' mean energy is 13 meV, and so the Huang–Rhys factor is 200. That makes the band 0.43 eV wide at half its height in the cold, and 0.87 eV at 300 K. The two states' parabolas cross 0.00 eV up, which is the classical barrier to capture without light. Any error in HSE06's gap passes into these energies. This capture is at the level (0/−1), 1.88 eV above the valence-band top and 2.80 eV below the conduction-band bottom. That isn't among the levels above, since the state at a charge of −1 misses being stable by 0.28 eV where it comes nearest. In that state, with one unpaired electron and 81% of the atoms' spin on two O, one O atom nearby moves 1.6 Å, into the empty site, and then has 1 O at 1.20 Å, while one other O atom moves 1.0 Å towards the site.", "At a charge of +2, −1, −3 and −4 at least one starting structure didn't settle, or rearranged the whole cell, and is left out.", "These further numbers aren't settled. States at a charge of −3 and −4 aren't counted, since the whole cell rearranged. If they are counted, then by r²SCAN+rVV10's own states, at +2, +1, 0, −1, −2, −3 and −4, (−2/−4) lies 1.87 eV below the conduction-band bottom, and the uncounted state at a charge of −3 misses being stable by 0.79 eV.", "The test by which the rearrangement is called the defect's own counts from a perfect supercell that had already rearranged with no defect. By PBEsol, that cell's atoms had moved by 0.22 Å in the root mean square, and it had fallen by 1.69 eV (15 meV per atom). So at the search's rough settings the crystal itself isn't stable, and the rearrangement may not be the defect's own.", "The remaining notes are on the crystal's structure and ground state.", "Learned potentials relaxed some other structures of this formula and put them higher, and DFT didn't calculate them, so one may still be lower."]}, "run_times": {"this_property": ["Our DFT code, r²SCAN single point, 2 runs (28 atoms): 18 s (24 k-points) and 27 s (96 k-points) on 4 vCPUs (Intel Xeon 6975P-C).", "Our DFT code, r²SCAN single point with band energies (28 atoms, 24 k-points, bands at 59 k-points): 3 s on one H100 GPU.", "Our DFT code, r²SCAN single point with band energies, 4 runs (28 atoms): from 24 s (24 k-points, bands at 23 k-points) to 48 s (70 k-points, bands at 4 k-points) on 4 vCPUs (Intel Xeon), summing to 2.4 min.", "Our DFT code, HSE06 single point with band energies (28 atoms, 18 k-points, bands at 4 k-points): 2.5 min on 16 vCPUs (AMD EPYC).", "Our DFT code, r²SCAN DFPT Γ-point phonons, permittivity and Born charges with their ground state (28 atoms, 24 k-points, further k-points of its own for the field's response): 80 s on 16 vCPUs (AMD EPYC).", "pydefect, finite-size charge corrections, 27 runs: 2 to 4 s each on 4 vCPUs, summing to 76 s.", "Its runs, timed or not, include those on the perfect crystal, and any on an element, but not those behind its hull of competing phases."]}}